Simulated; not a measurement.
{"formula": "WPd4", "space_group": "R-3m", "property": "Bader charges", "method": {"name": "r²SCAN, with Bader's analysis of the density", "program": "our DFT code", "known_error": "In our tests on over 100 crystals, our DFT code's and VASP's mean charges of an element differed by 0.01 e in the median, and by about 0.3 e at most, in perchlorates, where our DFT code's match a calculation with all the electrons."}, "notes": ["Sites are numbered by element in the order of the structure's list, and are given only where an element's atoms differ by 0.05 e or more.", "A Bader charge is not an oxidation state: in a salt it's usually smaller, and in an alloy it also counts how the atoms share the space.", "Our own script averages the atoms' charges, and gives any maximum of the density on a bond between two like atoms of a non-metal or metalloid to those atoms.", "Electrons between the atoms, as in an electride, count as an atom's unless the density has a maximum there.", "The values leave out spin–orbit coupling."], "caution": "The crystal's structure or ground state is in some doubt; see the notes after the results.", "values": {"mean_charges_e": {"W": 0.59, "Pd": -0.15}, "charges_of_unlike_sites_e": {"Pd1": -0.06, "Pd2": -0.24}, "mean_basin_volumes_Å3": {"W": 14.3, "Pd": 15.2}}, "structure": {"cell": {"a": 2.772, "c": 33.911}, "sites": [["W", "3a", 0, 0, 0], ["Pd", "6c", 0, 0, 0.2004], ["Pd", "6c", 0, 0, 0.3984]], "relaxed_in": "r²SCAN", "starting_structure": "a calculated one from the Materials Project"}, "ground_state": {"method": "r²SCAN", "program": "our DFT code", "energy_above_hull_meV_per_atom": 102, "magnetic_order": "none"}, "notes_on_the_results": {"notes": ["The remaining notes are on the crystal's structure and ground state.", "Another structure of this formula, one built by analogy with a form of WNi₄, in space group I4/m, lies 77 meV per atom below the crystal."]}, "run_times": {"this_property": ["Our DFT code, r²SCAN single point with Bader charges (5 atoms, 1,568 k-points): 17 s on 4 vCPUs (AMD EPYC)."]}}